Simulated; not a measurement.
{"property": "adsorption energy", "adsorbate": "HexSH", "adsorbate_name": "hexanethiol", "adsorbate_formula": "C6H14S", "surface": "bare TiN(100)", "series": ["Adsorption of H2S and the thiols, RSH, on bare TiN(100), changing the group R", "Adsorption of HexSH on the metals, nitrides and oxides that meet in selective deposition, changing the surface"], "definition": "The energy of the slab with one adsorbate, less those of the relaxed clean slab and the free adsorbate, so that a negative one means binding. It has no zero-point, thermal or spin–orbit term.", "method": "Plane-wave PAW DFT, with a dipole correction and Gaussian smearing of 0.2 eV, extrapolated to none. r²SCAN+rVV10 relaxed the slabs at a cutoff of 570 eV with a shifted 2×2 mesh, and their energies are single points with a Γ-centred 3×3 mesh. rev-vdW-DF2 and vdW-DF2 each relaxed the lowest structure and its references again, with no search of its own (so a looser form may be lower in it) and with the slab scaled to its own lattice, at 510 eV (570 for vdW-DF2). The free adsorbate is in a box, at Γ with 0.01 eV of smearing, relaxed from a conformer that the learned potential OrbMol chose. The DFT code's cutoffs are the middle of a smooth edge, and its single points have its search for lower electronic states. The slab's runs have no spin.", "slab": "The slab was cut from the bulk crystal, with 4 atomic layers. The lowest 2 are held at the bulk's places. Its cell has 52 Ti and 52 N, and one adsorbate on one side, which is 0.86 per nm².", "search": "The learned potential PET-MAD with D3 and another learned potential proposed poses from 240 starts and 48 further moves. DFT took a few steps in 10 trials, and went on to relax 4. The search was for the whole molecule, and didn't look for its reactions, whose products may lie much lower. Starts were put in contact, so a barrier may lie between the gas and a structure here.", "known_errors": "Against 5 measured energies of small molecules on RuO₂, IrO₂ and TiN, r²SCAN+rVV10 failed our check. It missed them by 0.47 eV on average (41% of their mean), mostly binding too strongly. The other methods' errors in the energies were 31% in rev-vdW-DF2, 17% in vdW-DF2 and 36% in RPBE. None of those adsorbates had S. Against the RPA on its own structures, on Cu, Ru, Mo and TiN, r²SCAN+rVV10 bound molecules more strongly by 0.42 eV on average (44%, in 38 cases), and atoms and radicals by 0.45 eV (12%, in 17). rev-vdW-DF2 did so by 21% and 13%. In 70 random cases, two searches that were at least as thorough as this one differed by over 0.05 eV in five (by up to 1.2 eV, or about 50%), and in a sixth only one of them found a minimum with the molecule whole. So a lower structure is missed in a few per cent or more. In 25 cases, 1.3 to 2 times the area moved the energy by 0.02 eV on average (1%), and 0.19 at most. On ten metallic faces two more held layers moved CO's and O's energies by 0.06 eV on average (2%), and by 0.13 at most. ", "adsorption_energy_eV": {"r²SCAN+rVV10": -1.3, "rev-vdW-DF2": -1.13, "vdW-DF2": -0.99}, "agreement": "The 3 functionals agree on the sign. They span 0.31 eV, or 24% of r²SCAN+rVV10's value.", "log10_of_the_desorption_rate_per_s": {"about": "Only an estimate, which takes the binding energy for the barrier. Its prefactor of 1e16 per second is assumed, and could be off by two or three powers of ten. Each 0.1 eV of error in the energy is about another, and r²SCAN+rVV10 mostly binds too strongly, so the true rate is probably higher, and may lie outside the range. A reaction may come first.", "150 °C": {"r²SCAN+rVV10": 1, "range_over_the_functionals": [1, 4]}, "300 °C": {"r²SCAN+rVV10": 5, "range_over_the_functionals": [5, 7]}}, "in_r²SCAN+rVV10": {"geometry": {"about": "A bond here is a distance within 0.4 Å of the sum of two covalent radii, or 0.3 Å with H.", "binding": "Its S is bonded to 1 Ti of the surface.", "bonds_to_the_surface": {"adsorbate S (which had bonds to 1 C and 1 H) to surface Ti (which had 5 N among its neighbours)": {"ang": [2.69], "bond_index_ICOBI": [0.3]}}, "height_of_its_lowest_S_over_the_outermost_N_and_Ti_ang": 2.69, "angles_free_and_adsorbed_deg": {"at its bonded S": [[96.6], [96.8]]}, "largest_move_in_the_slab_but_for_H_ang": {"Ti": 0.07}, "shortest_distance_to_its_periodic_images_ang": 3.14}, "parts_of_the_energy_eV": {"straining_the_slab": 0.05, "straining_the_adsorbate": 0.04, "between_its_periodic_images_without_the_slab": -0.04, "joining_the_two_in_those_shapes": -1.35}, "rVV10's_term_within_the_whole_eV": -0.63, "bader_charges_e": {"net_on_the_adsorbate's_atoms": -0.06, "at_its_closest_bonds_before_and_after": {"adsorbate S (which had bonds to 1 C and 1 H)": [0.0, -0.04], "surface Ti (which had 5 N among its neighbours)": [1.84, 1.85]}}, "dipole_of_the_free_adsorbate_debye": 1.62, "work_function_clean_and_covered_eV": [2.78, 2.24], "d_band_centre_of_the_clean_site_from_the_fermi_level_eV": {"Ti": 0.83}, "other_relaxed_structures": [{"binding": "Its S is bonded to 1 Ti of the surface.", "closest_bonds": ["adsorbate S (which had bonds to 1 C and 1 H) to surface Ti (which had 5 N among its neighbours), 2.66 Å"], "energy_from_the_same_zero_eV": -1.24}], "structure": {"about": "In Å, from the slab's nearest atom, with z along the outward normal.", "cell_ang": [[10.77, 0.0, 0.0], [0.0, 10.77, 0.0], [0.0, 0.0, 30.0]], "adsorbate": ["C 0.66 4.85 3.65", "C -0.53 3.91 3.53", "C -0.14 2.44 3.61", "C -1.33 1.49 3.54", "C -0.92 0.03 3.42", "C -2.13 -0.90 3.36", "S -1.61 -2.55 2.77", "H 0.35 5.89 3.55", "H 1.40 4.63 2.88", "H 1.14 4.74 4.63", "H -1.06 4.09 2.58", "H -1.27 4.13 4.31", "H 0.55 2.21 2.78", "H 0.42 2.26 4.53", "H -1.94 1.76 2.66", "H -1.97 1.63 4.41", "H -0.27 -0.26 4.26", "H -0.31 -0.10 2.52", "H -2.59 -1.01 4.35", "H -2.86 -0.50 2.66", "H -2.80 -3.16 2.95"], "nearest_atoms_of_the_slab": ["Ti 0.00 0.00 0.00", "Ti -0.83 4.14 0.01", "N -2.08 -0.41 0.15", "Ti -1.65 -2.49 0.08", "Ti -2.49 1.66 0.00", "N 1.24 4.55 0.15", "N -0.42 2.07 0.15", "N -3.74 -2.91 0.16", "Ti -4.15 -0.83 0.00", "Ti 1.66 2.48 0.00", "N -2.90 3.72 0.16", "N 0.43 -2.07 0.15", "N -1.24 6.20 0.16", "N 2.07 0.41 0.16", "Ti 3.31 4.97 0.00", "N -4.56 1.24 0.16", "Ti -3.32 -4.98 0.00", "Ti 0.83 6.62 0.01"]}}, "as_the_other_functionals_relaxed_it": {"rev-vdW-DF2": {"lattice_longer_by_percent": 0.1, "bond_from_its_S_to_Ti_ang": 2.7}, "vdW-DF2": {"lattice_longer_by_percent": 2.5, "bond_from_its_S_to_Ti_ang": 2.82}}, "orbital_levels_from_the_vacuum_eV": {"about": "An empty level within 1.2 eV of the vacuum is left out.", "r²SCAN+rVV10": {"free_adsorbate": {"highest_filled": -5.74}}}, "runs_below": "They are those on the slab with its adsorbate, and any that ran out of memory. The references' had like inputs, and are left out with their warnings. The first steps were stopped after six on purpose, which the DFT code can call a failure.", "run_times": ["run in the DFT code that needed more memory: 40 s on 8 vCPUs (AMD EPYC).", "relaxations with a learned potential, and not DFT (125 atoms): 39 s on one shared H100.", "search for poses with the learned potential PET-MAD-S 1.6.0 and D3 (125 atoms): 1,225 s on 16 vCPUs (AMD EPYC).", "r²SCAN+rVV10 first steps from several poses in the DFT code, 3 runs (125 atoms): 518 to 1,260 s each on 8 vCPUs (AMD EPYC).", "r²SCAN+rVV10 relaxation, 4 runs (125 atoms): 103 to 787 s each on 8 vCPUs (AMD EPYC).", "r²SCAN+rVV10 single point, 2 runs (125 atoms): 296 to 580 s each on 16 vCPUs (AMD EPYC).", "rev-vdW-DF2 relaxation (125 atoms): 533 s on 8 vCPUs (AMD EPYC).", "rev-vdW-DF2 single point (125 atoms): 108 s on 16 vCPUs (AMD EPYC).", "vdW-DF2 relaxation (125 atoms): 872 s on 8 vCPUs (AMD EPYC).", "vdW-DF2 single point (125 atoms): 114 s on 16 vCPUs (AMD EPYC)."]}